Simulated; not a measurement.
{"material": "amorphous Hf₀.₈B₀.₂O₁.₃₈N₀.₃₅ on GaN", "family": "amorphous insulators on GaN and silicon carbide", "design": {"channel": "GaN", "host": "Hf", "guest": "B", "share": 0.2, "nitrogen": 0.2}, "what": "one periodic stack of amorphous Hf₀.₈B₀.₂O₁.₃₈N₀.₃₅ and GaN(0001), with two interfaces", "formula": "Ga120Hf33B8H18N136O63", "method": "Quenched from the melt with the learned potential PET-MAD, and partly relaxed in r²SCAN with the channel's inner planes held. The barriers use this stack's line-up, HSE06 edges for the channel, and dielectric-dependent PBE0 edges for the vibrating glass. The channel is two mirrored halves, whose backs are capped with hydrogen and face each other across a gap.", "check_against_measurements": {"summary": "Barriers for holes were compared with 18 photoemission values from three groups, mostly of simple oxides on GaN. A change of insulator within one group's values was 0.63 eV off, against 1.03 eV for predicting no change, but among the metal oxides alone it was hardly better than predicting no change. Barriers for electrons failed the same check (1.6 eV off, no better than no change), and oxynitrides, the interface's own dipole and the other properties are unchecked.", "properties": {"barrier for holes": {"bar": "missed, with an error in a change of 0.63 eV, where 0.5 was allowed and predicting no change gives 1.03", "least_change_taken_as_resolved": "0.65 eV"}}, "failed": {"barrier for electrons": "an error in a change of 1.63 eV, against a bar of 0.50 and 1.60 for predicting no change"}}, "known_limit": "Against 12 measured cases on GaN and SiC, ten of this method's conduction edges were within about 0.8 eV, as often high as low. MgO's was about 3 eV too low, and that of an oxide of Al and Ti 1.5 eV too high. So a change in the barrier for electrons between insulators was no better than predicting none.", "caveats": ["By our own rule, a cell is partly crystallised if its cations' strongest Bragg peak is over half a perfect crystal's. Glassy ones have 0.15 to 0.4 of it, and some lie between.", "The hybrid's gaps of these glasses can miss those of real films by about 2 eV either way. Silica's is 9.9 eV against a measured 8.9 (Afanas'ev and Stesmans, 2000), and MgO's barriers on GaN are 2.3 eV for holes and 0.1 for electrons, against a measured 1.2 and 2.8 (Supardan and colleagues, 2019)."], "against_photoemission": "This very pair wasn't compared. In the check's HfO₂ on GaN, the barrier for holes is 0.31 eV above the median of 2 series of measurements (whose values span 1.3 eV). Nitrogen moves the valence edge, and this design may miss by another amount.", "quench_ps": 13.8, "partly_crystallised": false, "strongest_bragg_peak_of_the_cations": 0.326, "barriers_ev": {"electrons": 1.617, "holes": 0.213}, "r2scan_gap_at_one_k_point_ev": 1.768, "largest_force_left_ev_angstrom": 0.088, "structure_from_learned_potential": {"lattice_angstrom": [[9.567, 5.524, 0.0], [-9.567, 5.524, 0.0], [0.0, 0.0, 44.508]], "sites_fractional": [["Ga", 0.0028, 0.4998, 0.6263], ["Ga", 0.1651, 0.8306, 0.6317], ["Ga", 0.0048, 0.0059, 0.6299], ["Ga", 0.1739, 0.3385, 0.6291], ["Ga", 0.3326, 0.6671, 0.6295], ["Ga", 0.3316, 0.1697, 0.6303], ["Ga", 0.5047, 0.5043, 0.6288], ["Ga", 0.67, 0.8376, 0.6291], ["Ga", 0.5004, 0.012, 0.6328], ["Ga", 0.6699, 0.3345, 0.6315], ["Ga", 0.8353, 0.6667, 0.6289], ["Ga", 0.8423, 0.1731, 0.6317], ["N", 0.168, 0.6693, 0.615], ["N", 0.3297, 0.0016, 0.6172], ["N", 0.1686, 0.1705, 0.615], ["N", 0.3388, 0.5042, 0.6149], ["N", 0.5023, 0.8413, 0.6171], ["N", 0.5018, 0.3329, 0.6169], ["N", 0.6702, 0.6711, 0.6155], ["N", 0.8374, 0.0037, 0.6165], ["N", 0.6727, 0.1699, 0.617], ["N", 0.8335, 0.4995, 0.615], ["N", 0.0013, 0.8364, 0.6166], ["N", 0.0059, 0.3338, 0.6145], ["Ga", 0.1673, 0.6677, 0.5715], ["Ga", 0.3329, 0.9999, 0.5727], ["Ga", 0.167, 0.1672, 0.5715], ["Ga", 0.3338, 0.5006, 0.5715], ["Ga", 0.5003, 0.835, 0.5727], ["Ga", 0.5004, 0.3327, 0.5723], ["Ga", 0.6672, 0.6674, 0.5716], ["Ga", 0.8342, 0.001, 0.5722], ["Ga", 0.6676, 0.1668, 0.5728], ["Ga", 0.8325, 0.4993, 0.5715], ["Ga", 0.0006, 0.8339, 0.5723], ["Ga", 0.0004, 0.3324, 0.5713], ["N", 0.0, 0.5, 0.5577], ["N", 0.1667, 0.8333, 0.5577], ["N", 0.0, 0.0, 0.5577], ["N", 0.1667, 0.3333, 0.5577], ["N", 0.3333, 0.6667, 0.5577], ["N", 0.3333, 0.1667, 0.5577], ["N", 0.5, 0.5, 0.5577], ["N", 0.6667, 0.8333, 0.5577], ["N", 0.5, 0.0, 0.5577], ["N", 0.6667, 0.3333, 0.5577], ["N", 0.8333, 0.6667, 0.5577], ["N", 0.8333, 0.1667, 0.5577], ["Ga", 0.0, 0.5, 0.5137], ["Ga", 0.1667, 0.8333, 0.5137], ["Ga", 0.0, 0.0, 0.5137], ["Ga", 0.1667, 0.3333, 0.5137], ["Ga", 0.3333, 0.6667, 0.5137], ["Ga", 0.3333, 0.1667, 0.5137], ["Ga", 0.5, 0.5, 0.5137], ["Ga", 0.6667, 0.8333, 0.5137], ["Ga", 0.5, 0.0, 0.5137], ["Ga", 0.6667, 0.3333, 0.5137], ["Ga", 0.8333, 0.6667, 0.5137], ["Ga", 0.8333, 0.1667, 0.5137], ["N", 0.1667, 0.6667, 0.4993], ["N", 0.3333, 1.0, 0.4993], ["N", 0.1667, 0.1667, 0.4993], ["N", 0.3333, 0.5, 0.4993], ["N", 0.5, 0.8333, 0.4993], ["N", 0.5, 0.3333, 0.4993], ["N", 0.6667, 0.6667, 0.4993], ["N", 0.8333, 1.0, 0.4993], ["N", 0.6667, 0.1667, 0.4993], ["N", 0.8333, 0.5, 0.4993], ["N", 0.0, 0.8333, 0.4993], ["N", 1.0, 0.3333, 0.4993], ["Ga", 0.1667, 0.6667, 0.4553], ["Ga", 0.3333, 1.0, 0.4553], ["Ga", 0.1667, 0.1667, 0.4553], ["Ga", 0.3333, 0.5, 0.4553], ["Ga", 0.5, 0.8333, 0.4553], ["Ga", 0.5, 0.3333, 0.4553], ["Ga", 0.6667, 0.6667, 0.4553], ["Ga", 0.8333, 1.0, 0.4553], ["Ga", 0.6667, 0.1667, 0.4553], ["Ga", 0.8333, 0.5, 0.4553], ["Ga", 0.0, 0.8333, 0.4553], ["Ga", 1.0, 0.3333, 0.4553], ["N", 0.0, 0.5, 0.441], ["N", 0.1667, 0.8333, 0.441], ["N", 0.0, 0.0, 0.441], ["N", 0.1667, 0.3333, 0.441], ["N", 0.3333, 0.6667, 0.441], ["N", 0.3333, 0.1667, 0.441], ["N", 0.5, 0.5, 0.441], ["N", 0.6667, 0.8333, 0.441], ["N", 0.5, 0.0, 0.441], ["N", 0.6667, 0.3333, 0.441], ["N", 0.8333, 0.6667, 0.441], ["N", 0.8333, 0.1667, 0.441], ["Ga", 0.0, 0.5, 0.397], ["Ga", 0.1667, 0.8333, 0.397], ["Ga", 0.0, 0.0, 0.397], ["Ga", 0.1667, 0.3333, 0.397], ["Ga", 0.3333, 0.6667, 0.397], ["Ga", 0.3333, 0.1667, 0.397], ["Ga", 0.5, 0.5, 0.397], ["Ga", 0.6667, 0.8333, 0.397], ["Ga", 0.5, 0.0, 0.397], ["Ga", 0.6667, 0.3333, 0.397], ["Ga", 0.8333, 0.6667, 0.397], ["Ga", 0.8333, 0.1667, 0.397], ["N", 0.1667, 0.6667, 0.3826], ["N", 0.3333, 1.0, 0.3826], ["N", 0.1667, 0.1667, 0.3826], ["N", 0.3333, 0.5, 0.3826], ["N", 0.5, 0.8333, 0.3826], ["N", 0.5, 0.3333, 0.3826], ["N", 0.6667, 0.6667, 0.3826], ["N", 0.8333, 1.0, 0.3826], ["N", 0.6667, 0.1667, 0.3826], ["N", 0.8333, 0.5, 0.3826], ["N", 0.0, 0.8333, 0.3826], ["N", 1.0, 0.3333, 0.3826], ["H", 0.3333, 1.0, 0.3597], ["H", 0.1667, 0.1667, 0.3597], ["H", 0.3333, 0.5, 0.3597], ["H", 0.5, 0.8333, 0.3597], ["H", 0.6667, 0.6667, 0.3597], ["H", 0.6667, 0.1667, 0.3597], ["H", 0.8333, 0.5, 0.3597], ["H", 0.0, 0.8333, 0.3597], ["H", 1.0, 0.3333, 0.3597], ["Ga", 0.0002, 0.4978, 0.0017], ["Ga", 0.1718, 0.8323, 0.9995], ["Ga", 0.0076, 0.003, 0.9981], ["Ga", 0.1688, 0.3333, 0.0017], ["Ga", 0.3363, 0.664, 0.0037], ["Ga", 0.3348, 0.1634, 0.9986], ["Ga", 0.4973, 0.493, 0.9991], ["Ga", 0.6676, 0.8287, 0.001], ["Ga", 0.4991, 0.9966, 0.0018], ["Ga", 0.6681, 0.3325, 0.0008], ["Ga", 0.8337, 0.6663, 0.0019], ["Ga", 0.8363, 0.1686, 0.0008], ["N", 0.1674, 0.6642, 0.015], ["N", 0.3342, 0.9975, 0.0151], ["N", 0.1699, 0.167, 0.0145], ["N", 0.3356, 0.4969, 0.0156], ["N", 0.5039, 0.8321, 0.0157], ["N", 0.501, 0.3305, 0.0144], ["N", 0.6648, 0.6618, 0.0143], ["N", 0.8369, 0.9996, 0.0128], ["N", 0.668, 0.1649, 0.0142], ["N", 0.8334, 0.4996, 0.0151], ["N", 0.003, 0.8343, 0.0134], ["N", 0.0005, 0.3321, 0.0151], ["Ga", 0.1665, 0.6669, 0.0588], ["Ga", 0.3332, 0.0001, 0.0585], ["Ga", 0.1674, 0.1663, 0.0582], ["Ga", 0.334, 0.4991, 0.0591], ["Ga", 0.5009, 0.8336, 0.0592], ["Ga", 0.4996, 0.3327, 0.0581], ["Ga", 0.6658, 0.6655, 0.0585], ["Ga", 0.8346, 0.0001, 0.0578], ["Ga", 0.6668, 0.1666, 0.0585], ["Ga", 0.833, 0.4998, 0.0589], ["Ga", 0.0011, 0.8344, 0.0579], ["Ga", 0.0003, 0.3332, 0.0589], ["N", 0.0, 0.5, 0.0727], ["N", 0.1667, 0.8333, 0.0727], ["N", 0.0, 0.0, 0.0727], ["N", 0.1667, 0.3333, 0.0727], ["N", 0.3333, 0.6667, 0.0727], ["N", 0.3333, 0.1667, 0.0727], ["N", 0.5, 0.5, 0.0727], ["N", 0.6667, 0.8333, 0.0727], ["N", 0.5, 0.0, 0.0727], ["N", 0.6667, 0.3333, 0.0727], ["N", 0.8333, 0.6667, 0.0727], ["N", 0.8333, 0.1667, 0.0727], ["Ga", 0.0, 0.5, 0.1167], ["Ga", 0.1667, 0.8333, 0.1167], ["Ga", 0.0, 0.0, 0.1167], ["Ga", 0.1667, 0.3333, 0.1167], ["Ga", 0.3333, 0.6667, 0.1167], ["Ga", 0.3333, 0.1667, 0.1167], ["Ga", 0.5, 0.5, 0.1167], ["Ga", 0.6667, 0.8333, 0.1167], ["Ga", 0.5, 0.0, 0.1167], ["Ga", 0.6667, 0.3333, 0.1167], ["Ga", 0.8333, 0.6667, 0.1167], ["Ga", 0.8333, 0.1667, 0.1167], ["N", 0.1667, 0.6667, 0.1311], ["N", 0.3333, 1.0, 0.1311], ["N", 0.1667, 0.1667, 0.1311], ["N", 0.3333, 0.5, 0.1311], ["N", 0.5, 0.8333, 0.1311], ["N", 0.5, 0.3333, 0.1311], ["N", 0.6667, 0.6667, 0.1311], ["N", 0.8333, 1.0, 0.1311], ["N", 0.6667, 0.1667, 0.1311], ["N", 0.8333, 0.5, 0.1311], ["N", 0.0, 0.8333, 0.1311], ["N", 1.0, 0.3333, 0.1311], ["Ga", 0.1667, 0.6667, 0.1751], ["Ga", 0.3333, 1.0, 0.1751], ["Ga", 0.1667, 0.1667, 0.1751], ["Ga", 0.3333, 0.5, 0.1751], ["Ga", 0.5, 0.8333, 0.1751], ["Ga", 0.5, 0.3333, 0.1751], ["Ga", 0.6667, 0.6667, 0.1751], ["Ga", 0.8333, 1.0, 0.1751], ["Ga", 0.6667, 0.1667, 0.1751], ["Ga", 0.8333, 0.5, 0.1751], ["Ga", 0.0, 0.8333, 0.1751], ["Ga", 1.0, 0.3333, 0.1751], ["N", 0.0, 0.5, 0.1894], ["N", 0.1667, 0.8333, 0.1894], ["N", 0.0, 0.0, 0.1894], ["N", 0.1667, 0.3333, 0.1894], ["N", 0.3333, 0.6667, 0.1894], ["N", 0.3333, 0.1667, 0.1894], ["N", 0.5, 0.5, 0.1894], ["N", 0.6667, 0.8333, 0.1894], ["N", 0.5, 0.0, 0.1894], ["N", 0.6667, 0.3333, 0.1894], ["N", 0.8333, 0.6667, 0.1894], ["N", 0.8333, 0.1667, 0.1894], ["Ga", 0.0, 0.5, 0.2334], ["Ga", 0.1667, 0.8333, 0.2334], ["Ga", 0.0, 0.0, 0.2334], ["Ga", 0.1667, 0.3333, 0.2334], ["Ga", 0.3333, 0.6667, 0.2334], ["Ga", 0.3333, 0.1667, 0.2334], ["Ga", 0.5, 0.5, 0.2334], ["Ga", 0.6667, 0.8333, 0.2334], ["Ga", 0.5, 0.0, 0.2334], ["Ga", 0.6667, 0.3333, 0.2334], ["Ga", 0.8333, 0.6667, 0.2334], ["Ga", 0.8333, 0.1667, 0.2334], ["N", 0.1667, 0.6667, 0.2478], ["N", 0.3333, 1.0, 0.2478], ["N", 0.1667, 0.1667, 0.2478], ["N", 0.3333, 0.5, 0.2478], ["N", 0.5, 0.8333, 0.2478], ["N", 0.5, 0.3333, 0.2478], ["N", 0.6667, 0.6667, 0.2478], ["N", 0.8333, 1.0, 0.2478], ["N", 0.6667, 0.1667, 0.2478], ["N", 0.8333, 0.5, 0.2478], ["N", 0.0, 0.8333, 0.2478], ["N", 1.0, 0.3333, 0.2478], ["H", 0.3333, 1.0, 0.2707], ["H", 0.1667, 0.1667, 0.2707], ["H", 0.3333, 0.5, 0.2707], ["H", 0.5, 0.8333, 0.2707], ["H", 0.6667, 0.6667, 0.2707], ["H", 0.6667, 0.1667, 0.2707], ["H", 0.8333, 0.5, 0.2707], ["H", 0.0, 0.8333, 0.2707], ["H", 1.0, 0.3333, 0.2707], ["N", 0.4901, 0.0231, 0.6752], ["Hf", 0.7016, 0.6601, 0.702], ["O", 0.361, 0.1681, 0.8979], ["O", 0.6744, 0.3282, 0.9585], ["O", 0.4599, 0.7771, 0.7281], ["O", 0.9038, 0.3593, 0.8517], ["O", 0.0145, 0.6296, 0.7901], ["O", 0.6824, 0.3313, 0.6735], ["N", 0.7763, 0.56, 0.7301], ["O", 0.8917, 0.1836, 0.6722], ["O", 0.7113, 0.4071, 0.7823], ["N", 0.9759, 0.107, 0.7936], ["O", 0.4889, 0.9598, 0.8451], ["Hf", 0.1985, 0.0053, 0.9288], ["O", 0.2272, 0.9281, 0.8189], ["Hf", 0.89, 0.9474, 0.8766], ["O", 0.0358, 0.8085, 0.906], ["O", 0.6655, 0.0216, 0.7142], ["Hf", 0.4759, 0.0512, 0.8819], ["O", 0.2164, 0.4558, 0.7869], ["O", 0.1645, 0.3505, 0.9601], ["Hf", 0.3304, 0.5061, 0.9332], ["O", 0.7934, 0.3189, 0.7222], ["O", 0.6743, 0.8234, 0.9581], ["Hf", 0.8457, 0.0215, 0.7039], ["Hf", 0.8922, 0.4716, 0.7634], ["Hf", 0.0926, 0.2818, 0.7635], ["O", 0.3289, 0.6689, 0.8269], ["O", 0.6725, 0.8448, 0.672], ["N", 0.6561, 0.2178, 0.9013], ["O", 0.1847, 0.3921, 0.8526], ["Hf", 0.9925, 0.6662, 0.9383], ["B", 0.1362, 0.9666, 0.8309], ["O", 0.5307, 0.7455, 0.7809], ["B", 0.8347, 0.018, 0.7833], ["O", 0.9726, 0.4925, 0.9603], ["O", 0.1786, 0.9818, 0.7045], ["Hf", 0.5806, 0.9329, 0.7568], ["O", 0.1318, 0.7904, 0.6721], ["Hf", 0.8565, 0.494, 0.6952], ["N", 0.1603, 0.1095, 0.8315], ["Hf", 0.3499, 0.4915, 0.8218], ["O", 0.6887, 0.2086, 0.8214], ["Hf", 0.0892, 0.4838, 0.8761], ["O", 0.0887, 0.0741, 0.8982], ["O", 0.4276, 0.8978, 0.7922], ["Hf", 0.8691, 0.2141, 0.8201], ["Hf", 0.6092, 0.5747, 0.8672], ["N", 0.1788, 0.8223, 0.9567], ["Hf", 0.3859, 0.5868, 0.7544], ["O", 0.8441, 0.0244, 0.9125], ["Hf", 0.2557, 0.237, 0.8697], ["O", 0.5188, 0.5067, 0.6703], ["O", 0.0407, 0.0334, 0.9565], ["Hf", 0.2066, 0.7342, 0.8049], ["O", 0.2359, 0.3322, 0.9079], ["O", 0.1906, 0.7936, 0.724], ["O", 0.7614, 0.5349, 0.8485], ["O", 0.7228, 0.9968, 0.8029], ["B", 0.1646, 0.8521, 0.6993], ["O", 0.3483, 0.6594, 0.9621], ["O", 0.4987, 0.1969, 0.8493], ["O", 0.2901, 0.1777, 0.6727], ["Hf", 0.7069, 0.3359, 0.8592], ["Hf", 0.5091, 0.2984, 0.9323], ["N", 0.4354, 0.4383, 0.7834], ["B", 0.027, 0.1022, 0.8241], ["O", 0.1012, 0.6493, 0.8507], ["O", 0.503, 0.9661, 0.9604], ["O", 0.2041, 0.3657, 0.6709], ["O", 0.5468, 0.6471, 0.832], ["O", 0.8382, 0.1763, 0.9572], ["Hf", 0.0418, 0.1904, 0.9299], ["N", 0.5214, 0.6593, 0.9021], ["O", 0.8183, 0.6317, 0.6699], ["Hf", 0.4859, 0.0985, 0.8059], ["O", 0.2335, 0.6093, 0.9094], ["Hf", 0.6766, 0.9856, 0.9384], ["O", 0.0354, 0.0317, 0.6724], ["O", 0.5605, 0.1042, 0.7572], ["N", 0.0434, 0.5323, 0.7252], ["O", 0.3403, 0.6763, 0.6701], ["Hf", 0.5947, 0.1772, 0.7084], ["B", 0.1653, 0.0618, 0.683], ["Hf", 0.8347, 0.3436, 0.9284], ["O", 0.9927, 0.1998, 0.7242], ["N", 0.4903, 0.4824, 0.9557], ["B", 0.5658, 0.7994, 0.8907], ["O", 0.6603, 0.8574, 0.8663], ["B", 0.3521, 0.2849, 0.7797], ["O", 0.486, 0.2867, 0.7208], ["Hf", 0.5371, 0.8244, 0.8239], ["O", 0.992, 0.4702, 0.6671], ["N", 0.6166, 0.4671, 0.9043], ["Hf", 0.056, 0.3714, 0.6962], ["Hf", 0.588, 0.4319, 0.754], ["O", 0.9349, 0.3237, 0.7815], ["O", 0.8358, 0.8463, 0.7146], ["O", 0.2289, 0.217, 0.765], ["Hf", 0.3403, 0.8027, 0.9337], ["O", 0.9873, 0.32, 0.9079], ["N", 0.5164, 0.5499, 0.7273], ["Hf", 0.6575, 0.6319, 0.9321], ["O", 0.3027, 0.9213, 0.9045], ["O", 0.4191, 0.2137, 0.7871], ["B", 0.1583, 0.6646, 0.7354], ["O", 0.239, 0.672, 0.7606], ["Hf", 0.3755, 0.3812, 0.699], ["Hf", 0.4956, 0.847, 0.6862], ["O", 0.7947, 0.7347, 0.8864], ["N", 0.5273, 0.8923, 0.9053], ["O", 0.8318, 0.668, 0.9586], ["N", 0.3404, 0.1512, 0.957], ["N", 0.9364, 0.1025, 0.8473], ["O", 0.0119, 0.8687, 0.8457], ["N", 0.9217, 0.5232, 0.901], ["Hf", 0.9503, 0.6802, 0.8691], ["O", 0.7914, 0.9813, 0.755], ["O", 0.4252, 0.3999, 0.8528], ["O", 0.2346, 0.4213, 0.7265]]}, "structure_after_r2scan": {"lattice_angstrom": [[9.567, 5.524, 0.0], [-9.567, 5.524, 0.0], [0.0, 0.0, 44.508]], "sites_fractional": [["Ga", 0.0007, 0.501, 0.6271], ["Ga", 0.1647, 0.8329, 0.6315], ["Ga", 0.0032, 0.0068, 0.6299], ["Ga", 0.1718, 0.3391, 0.629], ["Ga", 0.3315, 0.6676, 0.6293], ["Ga", 0.3299, 0.1709, 0.6303], ["Ga", 0.5036, 0.5056, 0.6291], ["Ga", 0.6683, 0.8396, 0.6295], ["Ga", 0.498, 0.0132, 0.6326], ["Ga", 0.6678, 0.3349, 0.6317], ["Ga", 0.8337, 0.6677, 0.6299], ["Ga", 0.8405, 0.1735, 0.6319], ["N", 0.1663, 0.67, 0.6152], ["N", 0.3281, 0.0034, 0.6166], ["N", 0.1672, 0.1715, 0.6148], ["N", 0.3377, 0.5047, 0.6148], ["N", 0.5008, 0.842, 0.6167], ["N", 0.5004, 0.3341, 0.6168], ["N", 0.6694, 0.6729, 0.6158], ["N", 0.8363, 0.0047, 0.6164], ["N", 0.6715, 0.1711, 0.617], ["N", 0.8316, 0.5008, 0.6153], ["N", 0.9994, 0.8366, 0.6167], ["N", 0.0042, 0.3353, 0.6148], ["Ga", 0.167, 0.6677, 0.5718], ["Ga", 0.3326, 0.0001, 0.5726], ["Ga", 0.1669, 0.1673, 0.5716], ["Ga", 0.3338, 0.5006, 0.5716], ["Ga", 0.5002, 0.8352, 0.5727], ["Ga", 0.5001, 0.3328, 0.5725], ["Ga", 0.6673, 0.6678, 0.572], ["Ga", 0.834, 0.0011, 0.5724], ["Ga", 0.6675, 0.167, 0.573], ["Ga", 0.8323, 0.4996, 0.5719], ["Ga", 0.0002, 0.8338, 0.5725], ["Ga", 0.0003, 0.3327, 0.5716], ["N", 0.0, 0.5, 0.5577], ["N", 0.1667, 0.8333, 0.5577], ["N", 0.0, 0.0, 0.5577], ["N", 0.1667, 0.3333, 0.5577], ["N", 0.3333, 0.6667, 0.5577], ["N", 0.3333, 0.1667, 0.5577], ["N", 0.5, 0.5, 0.5577], ["N", 0.6667, 0.8333, 0.5577], ["N", 0.5, 0.0, 0.5577], ["N", 0.6667, 0.3333, 0.5577], ["N", 0.8333, 0.6667, 0.5577], ["N", 0.8333, 0.1667, 0.5577], ["Ga", 0.0, 0.5, 0.5137], ["Ga", 0.1667, 0.8333, 0.5137], ["Ga", 0.0, 0.0, 0.5137], ["Ga", 0.1667, 0.3333, 0.5137], ["Ga", 0.3333, 0.6667, 0.5137], ["Ga", 0.3333, 0.1667, 0.5137], ["Ga", 0.5, 0.5, 0.5137], ["Ga", 0.6667, 0.8333, 0.5137], ["Ga", 0.5, 0.0, 0.5137], ["Ga", 0.6667, 0.3333, 0.5137], ["Ga", 0.8333, 0.6667, 0.5137], ["Ga", 0.8333, 0.1667, 0.5137], ["N", 0.1667, 0.6667, 0.4993], ["N", 0.3333, 1.0, 0.4993], ["N", 0.1667, 0.1667, 0.4993], ["N", 0.3333, 0.5, 0.4993], ["N", 0.5, 0.8333, 0.4993], ["N", 0.5, 0.3333, 0.4993], ["N", 0.6667, 0.6667, 0.4993], ["N", 0.8333, 1.0, 0.4993], ["N", 0.6667, 0.1667, 0.4993], ["N", 0.8333, 0.5, 0.4993], ["N", 0.0, 0.8333, 0.4993], ["N", 1.0, 0.3333, 0.4993], ["Ga", 0.1667, 0.6667, 0.4553], ["Ga", 0.3333, 1.0, 0.4553], ["Ga", 0.1667, 0.1667, 0.4553], ["Ga", 0.3333, 0.5, 0.4553], ["Ga", 0.5, 0.8333, 0.4553], ["Ga", 0.5, 0.3333, 0.4553], ["Ga", 0.6667, 0.6667, 0.4553], ["Ga", 0.8333, 1.0, 0.4553], ["Ga", 0.6667, 0.1667, 0.4553], ["Ga", 0.8333, 0.5, 0.4553], ["Ga", 0.0, 0.8333, 0.4553], ["Ga", 1.0, 0.3333, 0.4553], ["N", 0.0, 0.5, 0.441], ["N", 0.1667, 0.8333, 0.441], ["N", 0.0, 0.0, 0.441], ["N", 0.1667, 0.3333, 0.441], ["N", 0.3333, 0.6667, 0.441], ["N", 0.3333, 0.1667, 0.441], ["N", 0.5, 0.5, 0.441], ["N", 0.6667, 0.8333, 0.441], ["N", 0.5, 0.0, 0.441], ["N", 0.6667, 0.3333, 0.441], ["N", 0.8333, 0.6667, 0.441], ["N", 0.8333, 0.1667, 0.441], ["Ga", 0.0, 0.5, 0.397], ["Ga", 0.1667, 0.8333, 0.397], ["Ga", 0.0, 0.0, 0.397], ["Ga", 0.1667, 0.3333, 0.397], ["Ga", 0.3333, 0.6667, 0.397], ["Ga", 0.3333, 0.1667, 0.397], ["Ga", 0.5, 0.5, 0.397], ["Ga", 0.6667, 0.8333, 0.397], ["Ga", 0.5, 0.0, 0.397], ["Ga", 0.6667, 0.3333, 0.397], ["Ga", 0.8333, 0.6667, 0.397], ["Ga", 0.8333, 0.1667, 0.397], ["N", 0.1667, 0.6667, 0.3826], ["N", 0.3333, 1.0, 0.3826], ["N", 0.1667, 0.1667, 0.3826], ["N", 0.3333, 0.5, 0.3826], ["N", 0.5, 0.8333, 0.3826], ["N", 0.5, 0.3333, 0.3826], ["N", 0.6667, 0.6667, 0.3826], ["N", 0.8333, 1.0, 0.3826], ["N", 0.6667, 0.1667, 0.3826], ["N", 0.8333, 0.5, 0.3826], ["N", 0.0, 0.8333, 0.3826], ["N", 1.0, 0.3333, 0.3826], ["H", 0.3333, 1.0, 0.3597], ["H", 0.1667, 0.1667, 0.3597], ["H", 0.3333, 0.5, 0.3597], ["H", 0.5, 0.8333, 0.3597], ["H", 0.6667, 0.6667, 0.3597], ["H", 0.6667, 0.1667, 0.3597], ["H", 0.8333, 0.5, 0.3597], ["H", 0.0, 0.8333, 0.3597], ["H", 1.0, 0.3333, 0.3597], ["Ga", 0.9981, 0.4962, 0.0013], ["Ga", 0.1699, 0.83, 0.9994], ["Ga", 0.0058, 0.0023, 0.9975], ["Ga", 0.1664, 0.3309, 0.0005], ["Ga", 0.3344, 0.6614, 0.0029], ["Ga", 0.3325, 0.1609, 0.999], ["Ga", 0.495, 0.4907, 0.9979], ["Ga", 0.6653, 0.8261, 0.0005], ["Ga", 0.4964, 0.9942, 0.0014], ["Ga", 0.666, 0.3316, 0.0011], ["Ga", 0.8304, 0.6643, 0.0016], ["Ga", 0.8325, 0.1664, 0.0005], ["N", 0.166, 0.6618, 0.0149], ["N", 0.3322, 0.9947, 0.0153], ["N", 0.1673, 0.1655, 0.0144], ["N", 0.3333, 0.4941, 0.0151], ["N", 0.5019, 0.8294, 0.0155], ["N", 0.4992, 0.3297, 0.0145], ["N", 0.6622, 0.6598, 0.0142], ["N", 0.8346, 0.9977, 0.0127], ["N", 0.665, 0.1633, 0.0144], ["N", 0.8322, 0.4989, 0.0153], ["N", 0.0006, 0.8329, 0.0132], ["N", 0.9986, 0.3302, 0.0146], ["Ga", 0.1665, 0.6666, 0.0586], ["Ga", 0.333, 0.9996, 0.0585], ["Ga", 0.167, 0.1664, 0.0579], ["Ga", 0.3337, 0.4986, 0.0585], ["Ga", 0.5006, 0.8332, 0.0589], ["Ga", 0.4994, 0.333, 0.058], ["Ga", 0.6652, 0.6651, 0.0582], ["Ga", 0.8343, 0.9998, 0.0576], ["Ga", 0.6663, 0.1663, 0.0584], ["Ga", 0.8329, 0.4998, 0.0588], ["Ga", 0.0007, 0.8342, 0.0576], ["Ga", 0.0002, 0.333, 0.0585], ["N", 0.0, 0.5, 0.0727], ["N", 0.1667, 0.8333, 0.0727], ["N", 0.0, 0.0, 0.0727], ["N", 0.1667, 0.3333, 0.0727], ["N", 0.3333, 0.6667, 0.0727], ["N", 0.3333, 0.1667, 0.0727], ["N", 0.5, 0.5, 0.0727], ["N", 0.6667, 0.8333, 0.0727], ["N", 0.5, 0.0, 0.0727], ["N", 0.6667, 0.3333, 0.0727], ["N", 0.8333, 0.6667, 0.0727], ["N", 0.8333, 0.1667, 0.0727], ["Ga", 0.0, 0.5, 0.1167], ["Ga", 0.1667, 0.8333, 0.1167], ["Ga", 0.0, 0.0, 0.1167], ["Ga", 0.1667, 0.3333, 0.1167], ["Ga", 0.3333, 0.6667, 0.1167], ["Ga", 0.3333, 0.1667, 0.1167], ["Ga", 0.5, 0.5, 0.1167], ["Ga", 0.6667, 0.8333, 0.1167], ["Ga", 0.5, 0.0, 0.1167], ["Ga", 0.6667, 0.3333, 0.1167], ["Ga", 0.8333, 0.6667, 0.1167], ["Ga", 0.8333, 0.1667, 0.1167], ["N", 0.1667, 0.6667, 0.1311], ["N", 0.3333, 1.0, 0.1311], ["N", 0.1667, 0.1667, 0.1311], ["N", 0.3333, 0.5, 0.1311], ["N", 0.5, 0.8333, 0.1311], ["N", 0.5, 0.3333, 0.1311], ["N", 0.6667, 0.6667, 0.1311], ["N", 0.8333, 1.0, 0.1311], ["N", 0.6667, 0.1667, 0.1311], ["N", 0.8333, 0.5, 0.1311], ["N", 0.0, 0.8333, 0.1311], ["N", 1.0, 0.3333, 0.1311], ["Ga", 0.1667, 0.6667, 0.1751], ["Ga", 0.3333, 1.0, 0.1751], ["Ga", 0.1667, 0.1667, 0.1751], ["Ga", 0.3333, 0.5, 0.1751], ["Ga", 0.5, 0.8333, 0.1751], ["Ga", 0.5, 0.3333, 0.1751], ["Ga", 0.6667, 0.6667, 0.1751], ["Ga", 0.8333, 1.0, 0.1751], ["Ga", 0.6667, 0.1667, 0.1751], ["Ga", 0.8333, 0.5, 0.1751], ["Ga", 0.0, 0.8333, 0.1751], ["Ga", 1.0, 0.3333, 0.1751], ["N", 0.0, 0.5, 0.1894], ["N", 0.1667, 0.8333, 0.1894], ["N", 0.0, 0.0, 0.1894], ["N", 0.1667, 0.3333, 0.1894], ["N", 0.3333, 0.6667, 0.1894], ["N", 0.3333, 0.1667, 0.1894], ["N", 0.5, 0.5, 0.1894], ["N", 0.6667, 0.8333, 0.1894], ["N", 0.5, 0.0, 0.1894], ["N", 0.6667, 0.3333, 0.1894], ["N", 0.8333, 0.6667, 0.1894], ["N", 0.8333, 0.1667, 0.1894], ["Ga", 0.0, 0.5, 0.2334], ["Ga", 0.1667, 0.8333, 0.2334], ["Ga", 0.0, 0.0, 0.2334], ["Ga", 0.1667, 0.3333, 0.2334], ["Ga", 0.3333, 0.6667, 0.2334], ["Ga", 0.3333, 0.1667, 0.2334], ["Ga", 0.5, 0.5, 0.2334], ["Ga", 0.6667, 0.8333, 0.2334], ["Ga", 0.5, 0.0, 0.2334], ["Ga", 0.6667, 0.3333, 0.2334], ["Ga", 0.8333, 0.6667, 0.2334], ["Ga", 0.8333, 0.1667, 0.2334], ["N", 0.1667, 0.6667, 0.2478], ["N", 0.3333, 1.0, 0.2478], ["N", 0.1667, 0.1667, 0.2478], ["N", 0.3333, 0.5, 0.2478], ["N", 0.5, 0.8333, 0.2478], ["N", 0.5, 0.3333, 0.2478], ["N", 0.6667, 0.6667, 0.2478], ["N", 0.8333, 1.0, 0.2478], ["N", 0.6667, 0.1667, 0.2478], ["N", 0.8333, 0.5, 0.2478], ["N", 0.0, 0.8333, 0.2478], ["N", 1.0, 0.3333, 0.2478], ["H", 0.3333, 1.0, 0.2707], ["H", 0.1667, 0.1667, 0.2707], ["H", 0.3333, 0.5, 0.2707], ["H", 0.5, 0.8333, 0.2707], ["H", 0.6667, 0.6667, 0.2707], ["H", 0.6667, 0.1667, 0.2707], ["H", 0.8333, 0.5, 0.2707], ["H", 0.0, 0.8333, 0.2707], ["H", 1.0, 0.3333, 0.2707], ["N", 0.482, 0.024, 0.6746], ["Hf", 0.6974, 0.6636, 0.7035], ["O", 0.3536, 0.1491, 0.9015], ["O", 0.6715, 0.3321, 0.9592], ["O", 0.4457, 0.7833, 0.7283], ["O", 0.8741, 0.3617, 0.8549], ["O", 0.0006, 0.6351, 0.7898], ["O", 0.6742, 0.3313, 0.6735], ["N", 0.7648, 0.5585, 0.7308], ["O", 0.8856, 0.1844, 0.6724], ["O", 0.6967, 0.414, 0.7841], ["N", 0.9582, 0.1161, 0.7961], ["O", 0.4759, 0.9626, 0.8452], ["Hf", 0.1911, 0.9972, 0.9297], ["O", 0.2123, 0.934, 0.819], ["Hf", 0.8874, 0.9475, 0.8766], ["O", 0.0224, 0.8054, 0.9068], ["O", 0.6531, 0.0255, 0.7145], ["Hf", 0.4639, 0.0414, 0.8833], ["O", 0.1987, 0.4636, 0.7854], ["O", 0.162, 0.3428, 0.9588], ["Hf", 0.3237, 0.4984, 0.9314], ["O", 0.7757, 0.3185, 0.7234], ["O", 0.6702, 0.8176, 0.9578], ["Hf", 0.8338, 0.0259, 0.7053], ["Hf", 0.874, 0.4733, 0.7643], ["Hf", 0.0693, 0.2851, 0.7649], ["O", 0.314, 0.6753, 0.8261], ["O", 0.6687, 0.8538, 0.6719], ["N", 0.6414, 0.2154, 0.9028], ["O", 0.1486, 0.4007, 0.8485], ["Hf", 0.9841, 0.6622, 0.9385], ["B", 0.1178, 0.9681, 0.831], ["O", 0.5194, 0.755, 0.7804], ["B", 0.8185, 0.0295, 0.7851], ["O", 0.9677, 0.4894, 0.9602], ["O", 0.1743, 0.9868, 0.7047], ["Hf", 0.5653, 0.9394, 0.7571], ["O", 0.1352, 0.7986, 0.6718], ["Hf", 0.8468, 0.492, 0.6961], ["N", 0.1406, 0.1095, 0.8331], ["Hf", 0.3221, 0.4923, 0.8216], ["O", 0.6591, 0.2142, 0.8254], ["Hf", 0.0704, 0.4828, 0.8759], ["O", 0.0875, 0.0697, 0.897], ["O", 0.4115, 0.9041, 0.7924], ["Hf", 0.8429, 0.2185, 0.8234], ["Hf", 0.5947, 0.5873, 0.865], ["N", 0.1744, 0.8169, 0.9568], ["Hf", 0.3734, 0.5908, 0.7542], ["O", 0.8407, 0.0228, 0.9126], ["Hf", 0.2772, 0.2224, 0.8689], ["O", 0.5159, 0.51, 0.6703], ["O", 0.0374, 0.0319, 0.9559], ["Hf", 0.1923, 0.7394, 0.8044], ["O", 0.2359, 0.327, 0.9048], ["O", 0.1618, 0.7879, 0.7248], ["O", 0.7471, 0.5442, 0.8483], ["O", 0.7029, 0.0056, 0.8039], ["B", 0.1548, 0.855, 0.6995], ["O", 0.3414, 0.6499, 0.9616], ["O", 0.4535, 0.1925, 0.8515], ["O", 0.2875, 0.1807, 0.6722], ["Hf", 0.6796, 0.3449, 0.8636], ["Hf", 0.5034, 0.2936, 0.933], ["N", 0.4173, 0.4449, 0.7831], ["B", 0.0074, 0.1085, 0.8266], ["O", 0.0844, 0.65, 0.8511], ["O", 0.4981, 0.9585, 0.9606], ["O", 0.1985, 0.3669, 0.6704], ["O", 0.5255, 0.6452, 0.8295], ["O", 0.8246, 0.1706, 0.9576], ["Hf", 0.0425, 0.1891, 0.9272], ["N", 0.5097, 0.6557, 0.9031], ["O", 0.8146, 0.6345, 0.6709], ["Hf", 0.4632, 0.1012, 0.8066], ["O", 0.2243, 0.6027, 0.9091], ["Hf", 0.6725, 0.9803, 0.9384], ["O", 0.0328, 0.0332, 0.6717], ["O", 0.5419, 0.1088, 0.7569], ["N", 0.0308, 0.5259, 0.7266], ["O", 0.3393, 0.6768, 0.6698], ["Hf", 0.5795, 0.1792, 0.7088], ["B", 0.1623, 0.0656, 0.6827], ["Hf", 0.8258, 0.3376, 0.9291], ["O", 0.9844, 0.2045, 0.7245], ["N", 0.4867, 0.4759, 0.9546], ["B", 0.5549, 0.7942, 0.891], ["O", 0.6453, 0.8402, 0.8658], ["B", 0.3336, 0.2917, 0.7805], ["O", 0.4737, 0.2916, 0.721], ["Hf", 0.5222, 0.826, 0.8233], ["O", 0.985, 0.4721, 0.6677], ["N", 0.593, 0.451, 0.9001], ["Hf", 0.0534, 0.3747, 0.6964], ["Hf", 0.5711, 0.4329, 0.7557], ["O", 0.9104, 0.3238, 0.7843], ["O", 0.826, 0.8521, 0.7161], ["O", 0.2057, 0.221, 0.7681], ["Hf", 0.333, 0.7936, 0.9334], ["O", 0.9801, 0.318, 0.9085], ["N", 0.5085, 0.5568, 0.7274], ["Hf", 0.6533, 0.6263, 0.93], ["O", 0.2879, 0.904, 0.9038], ["O", 0.4065, 0.2234, 0.7865], ["B", 0.1403, 0.6627, 0.7363], ["O", 0.2271, 0.6797, 0.7609], ["Hf", 0.3708, 0.3885, 0.699], ["Hf", 0.4891, 0.8495, 0.6865], ["O", 0.7793, 0.7301, 0.8892], ["N", 0.5218, 0.8916, 0.9052], ["O", 0.8224, 0.6619, 0.9586], ["N", 0.3362, 0.1443, 0.9579], ["N", 0.9113, 0.1005, 0.8494], ["O", 0.9935, 0.8656, 0.8455], ["N", 0.9025, 0.5206, 0.9021], ["Hf", 0.9351, 0.6782, 0.8697], ["O", 0.7795, 0.9938, 0.7564], ["O", 0.4025, 0.4118, 0.8531], ["O", 0.2281, 0.4256, 0.7259]]}, "definitions": "The barrier for holes is the channel's valence edge less the insulator's, and that for electrons is the insulator's conduction edge less the channel's. By our own rule, the glass's valence edge passes over one filled level for every 20 anions, which in oxides usually puts it 0.2 to 0.7 eV under the highest, and with nitrogen can put it further. Its conduction edge passes over up to as many empty levels that are spread over fewer than ten atoms.", "run_times": ["r²SCAN and HSE06 on the channel's crystal (4 atoms): 11 s on 16 vCPUs (Intel Xeon).", "melt, quench and vibrations of the glass with PET-MAD, 6 runs (109 atoms): 2,506 to 2,654 s each on 4 vCPUs (AMD EPYC).", "r²SCAN relaxation of the glass in the DFT code, 6 runs (109 atoms): 386 to 775 s each on 16 vCPUs (Intel Xeon).", "levels of the glass in the DFT code, once with HSE06 and twice with dielectric-dependent PBE0, 6 runs (109 atoms): 674 to 2,979 s each on 16 vCPUs (Intel Xeon).", "melt and quench of the insulator on the channel with PET-MAD, 10 runs (288 atoms): 942 to 2,971 s each on 16 vCPUs (AMD EPYC, Intel Xeon).", "r²SCAN relaxation of the stack in the DFT code, 10 runs (378 atoms): 438 to 1,867 s each on 16 vCPUs (AMD EPYC, Intel Xeon)."]}